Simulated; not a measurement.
{"formula": "C5H9N3O", "space_group": "P2_1/c", "property": "Bader charges", "method": {"name": "r²SCAN+rVV10, with Bader's analysis of the density", "program": "our DFT code", "known_error": "In our tests on over 100 crystals, our DFT code's and VASP's mean charges of an element differed by 0.01 e in the median, and by about 0.3 e at most, in perchlorates, where our DFT code's match a calculation with all the electrons."}, "notes": ["Sites are numbered by element in the order of the structure's list, and are given only where an element's atoms differ by 0.05 e or more.", "A Bader charge is not an oxidation state: in a salt it's usually smaller, and in an alloy it also counts how the atoms share the space.", "Our own script averages the atoms' charges, and gives any maximum of the density on a bond between two like atoms of a non-metal or metalloid to those atoms.", "The remaining notes are on the crystal's structure and ground state.", "In a crystal of molecules, the gap in r²SCAN+rVV10 was typically 35 to 45% narrower than by G₀W₀ in our tests."], "values": {"mean_charges_e": {"C": 0.45, "H": 0.21, "O": -1.21, "N": -0.97}, "charges_of_unlike_sites_e": {"C1": -0.07, "C2": 0.48, "C3": 0.92, "C4": 0.37, "C5": 0.53, "H1": 0.1, "H2": 0.11, "H3": 0.43, "H4": 0.45, "H5": 0.02, "H6": 0.62, "H7": 0.05, "H8": 0.07, "H9": 0.03, "N1": -0.79, "N2": -1.23, "N3": -0.9}, "mean_basin_volumes_Å3": {"C": 8.7, "H": 4.9, "O": 16.3, "N": 13.1}}, "structure": {"cell": {"a": 8.757, "b": 5.334, "c": 14.185, "beta": 120.55}, "sites": [["C", "4e", 0.051, 0.0985, 0.1601], ["C", "4e", 0.0743, 0.2383, 0.591], ["C", "4e", 0.1762, 0.1765, 0.2654], ["C", "4e", 0.3966, 0.5267, 0.3417], ["C", "4e", 0.4183, 0.5742, 0.6172], ["H", "4e", 0.0043, 0.2355, 0.5026], ["H", "4e", 0.0374, 0.0599, 0.8619], ["H", "4e", 0.1449, 0.5581, 0.8652], ["H", "4e", 0.3442, 0.0769, 0.4219], ["H", "4e", 0.3233, 0.0486, 0.0513], ["H", "4e", 0.3296, 0.5826, 0.1001], ["H", "4e", 0.3669, 0.5304, 0.4078], ["H", "4e", 0.3858, 0.7181, 0.3118], ["H", "4e", 0.3873, 0.5661, 0.683], ["O", "4e", 0.4068, 0.6761, 0.0799], ["N", "4e", 0.2013, 0.0702, 0.647], ["N", "4e", 0.2131, 0.0973, 0.3671], ["N", "4e", 0.2608, 0.123, 0.7543]], "relaxed_in": "r²SCAN+rVV10", "starting_structure": "a measured one from the Crystallography Open Database"}, "ground_state": {"method": "r²SCAN+rVV10", "program": "our DFT code", "energy_above_hull_meV_per_atom": 201, "magnetic_order": "none"}, "notes_on_the_results": {"notes": ["The remaining notes are on the crystal's structure and ground state.", "Its volume ends 8% smaller than in the measured structure from which it began. The calculation leaves out thermal and zero-point expansion.", "Another structure of this formula, in space group P2_1/c too, made of separate C₅H₉ON₃ molecules whose atoms are bonded differently, lies 10 meV per atom below the crystal."]}, "run_times": {"this_property": ["Our DFT code, r²SCAN+rVV10 single point with Bader charges (72 atoms, 72 k-points): 35 s on 16 vCPUs (AMD EPYC)."]}}